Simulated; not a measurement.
{"material": "amorphous SiO₂/largely crystalline HfO₂ with an oxide layer of 75% Ti and 25% Yb", "family": "dipole layers between amorphous silica and largely crystalline hafnia", "design": {"dopant": "Ti", "codopant": "Yb", "share": 25}, "added_cations_1e14_per_cm2": {"Ti": 5.44, "Yb": 1.81}, "method": "Learned potentials made this structure. NEP89 quenched the two films, and PET-MAD relaxed them, and then, with every mass set to 25 u, melted the middle of the stack at 5000 K, held it at 3200 K for 4.5 ps, cooled it to 1400 K in 9 ps and then to 100 K, and relaxed it. r²SCAN in VASP at 420 eV (PAW, Γ point, dipole correction) then relaxed it for up to 12 steps, towards 0.12 eV/Å. Atoms tagged 0 stayed where the potentials put them, and those tagged 2 moved as one body. A threshold shift is the vacuum step of a blank, which is the same stack with a layer of HfO₂, less this stack's. The learned potential is poor for open 4f shells, so it melted Lu in place of Yb, and only the DFT relaxation tells the two apart. There Yb is trivalent, with its 4f electrons held in the core, so their levels are left out of the gap. Our DFT code has no PAW file of Eu, Gd or Yb with 4f in the core, so VASP calculated these cells. The undoped ones are our DFT code's.", "check_against_measurements": "This method missed its check: for six elements, differences between mean shifts were 0.32 V off, where 0.25 was allowed and predicting no change gives 0.44. That supports a large change's direction, and not its size. The other quantities are unchecked. Measured with Ti alone, in other stacks: about +0.25 V for 1 nm of its oxide (Maeng et al., Applied Physics Letters 96, 082905, 2010). No measured shift was compared for Yb.", "limits": "There is no silicon channel, gate metal or fixed charge, and the layer was put at the interface by hand. The potentials have no explicit long-range electrostatics. PET-MAD's energies favour large dipoles more than r²SCAN's do, so it probably exaggerates differences between layers. The slab's free faces can set its gap. The melt's height is fixed by an assumed volume for each oxide, which the added thickness mostly repeats.", "note": "This is one small glass. Its step scatters from glass to glass by 0.6 to 1.2 V, depending on the layer, so only the mean of many is a prediction. A state's shares are of its weight inside VASP's PAW spheres, and another division would give other shares.", "zero_of_the_shifts": "The blank only adds HfO₂ to HfO₂, which should shift nothing, yet its vacuum step lies 0.26 ± 0.05 V from that of the stack with no layer, for an unknown cause. So the zero of these shifts is unsure by about that much, and those from the blank were mostly more negative than the measured ones. This layer's mean shift is negative from the blank and positive from the stack with no layer, so the calculation doesn't show which way it moves a threshold.", "threshold_shift_of_all_cells_V": {"mean": -0.087, "standard_error": 0.07, "cells": 126, "mean_from_the_stack_with_no_layer": 0.182}, "r2SCAN": {"vacuum_step_hafnia_less_silica_eV": -1.036, "slab_gap_eV": 2.827, "highest_filled_state_shares": {"Si": 0.0, "O": 0.93, "Hf": 0.07, "Yb": 0.0, "Ti": 0.0}, "lowest_empty_state_shares": {"Si": 0.0, "O": 0.11, "Hf": 0.01, "Yb": 0.02, "Ti": 0.86}, "threshold_shift_V": 0.074, "largest_force_left_eV_per_angstrom": 0.076, "dopants": {"Ti": {"effective_coordination_number": 4.56, "oxygen_bond_angstrom": 1.891, "share_of_its_oxygens_on_Si": 0.43, "share_of_its_oxygens_on_Hf": 0.38}, "Yb": {"effective_coordination_number": 4.67, "oxygen_bond_angstrom": 2.164, "share_of_its_oxygens_on_Si": 0.09, "share_of_its_oxygens_on_Hf": 0.64}}, "Si_O_Si_bridges": 41, "oxygens_on_one_Si": 15, "O_O_bonds": 0}, "structure_from_the_learned_potentials": {"cell_angstrom": [10.5, 10.5, 29.0], "elements": "Si O Si O O Si Si O Si O O O O Si O Si O O O O Si O Si O O Si Si Si O O O O Si O O Si O O O Si O O O Si O Si O O O O O O O Si Si O O O O O O O Si Si Si O Si O O Si O O Hf Hf Hf Hf Hf O O O Hf Hf O Hf Hf O O O O O O Hf O O O O O O Hf Hf O Hf O O O O O O Hf O O O Hf O Hf O Hf Hf O O O O O Hf O Hf O O O O O Hf Hf O Hf Hf O O O O O O O O Yb O O O O Ti Ti Ti O O O Ti O O O O Ti O O Ti Yb O O", "tags": "11110010100100000000010111100001010100101010001010110011000111111111001122212222211122112112121211111212111212122212112122121212122112212111212211111111111111111111111", "positions_angstrom": [[6.984, 4.773, 8.975], [9.699, 0.391, 12.478], [8.333, 1.002, 11.84], [7.538, 7.01, 13.877], [0.617, 8.298, 5.711], [5.634, 7.336, 8.392], [5.465, 4.579, 11.273], [6.863, 6.361, 8.841], [7.567, 6.542, 12.32], [8.092, 10.269, 7.788], [0.619, 5.64, 5.847], [4.975, 7.865, 9.766], [3.835, 1.949, 5.221], [0.667, 4.243, 6.677], [4.625, 6.351, 7.566], [8.202, 0.136, 6.193], [4.425, 3.103, 7.462], [7.179, 9.641, 5.381], [0.771, 4.534, 8.276], [8.822, 2.155, 8.422], [4.677, 1.736, 8.301], [5.556, 4.338, 9.659], [8.435, 2.931, 7.055], [0.466, 1.008, 10.157], [6.503, 3.507, 11.922], [2.296, 4.683, 11.454], [3.294, 0.439, 10.567], [1.352, 7.004, 6.307], [7.817, 1.752, 6.07], [5.42, 7.312, 5.22], [9.778, 3.491, 6.355], [2.317, 9.866, 9.83], [3.579, 0.453, 5.864], [8.506, 5.178, 12.435], [2.006, 3.444, 6.244], [4.724, 8.481, 11.246], [9.753, 10.49, 5.713], [1.272, 7.04, 7.941], [6.01, 8.566, 12.254], [5.799, 8.831, 5.786], [4.561, 10.09, 11.015], [2.869, 7.014, 5.758], [6.996, 0.847, 12.672], [7.788, 0.97, 8.836], [6.238, 1.427, 8.625], [0.658, 9.84, 6.209], [8.135, 4.339, 10.021], [2.009, 0.063, 5.654], [10.17, 6.387, 9.885], [0.725, 9.852, 7.818], [8.05, 0.51, 10.334], [10.178, 9.012, 9.984], [3.978, 0.544, 7.442], [3.627, 3.347, 6.067], [9.902, 7.676, 10.842], [3.916, 4.369, 11.726], [5.976, 8.555, 7.379], [4.214, 4.76, 5.468], [7.401, 4.099, 7.578], [0.447, 7.68, 12.047], [8.378, 7.59, 11.381], [3.808, 1.708, 9.691], [3.411, 6.479, 16.451], [0.973, 5.916, 9.073], [8.061, 3.899, 11.576], [2.032, 5.477, 12.86], [0.755, 10.063, 9.415], [4.342, 7.714, 19.543], [4.566, 9.791, 5.303], [4.319, 6.324, 5.963], [8.955, 2.57, 11.816], [2.159, 5.612, 10.147], [6.898, 4.425, 22.249], [9.485, 2.672, 23.347], [4.235, 9.674, 23.34], [2.706, 4.166, 18.284], [9.487, 9.671, 23.345], [8.338, 0.925, 23.773], [5.489, 6.173, 21.764], [2.767, 6.174, 21.96], [1.651, 4.425, 22.251], [7.864, 8.05, 18.066], [1.61, 4.168, 19.983], [8.115, 0.774, 17.563], [9.484, 6.17, 23.347], [5.529, 4.427, 23.724], [1.454, 8.17, 20.149], [9.444, 0.891, 19.06], [0.278, 7.927, 23.713], [3.822, 2.331, 18.579], [4.612, 0.321, 13.934], [1.651, 7.925, 22.244], [1.018, 1.46, 13.819], [8.337, 4.425, 23.775], [7.96, 9.698, 14.269], [0.278, 4.42, 23.721], [3.413, 2.782, 14.051], [8.798, 9.419, 16.684], [1.935, 7.649, 13.278], [2.469, 0.916, 17.949], [1.436, 0.94, 20.039], [6.9, 7.92, 22.245], [2.496, 6.299, 17.864], [2.764, 2.677, 21.963], [6.292, 0.904, 20.158], [2.73, 6.62, 14.935], [9.49, 3.839, 18.69], [0.24, 2.667, 21.765], [5.549, 2.719, 19.588], [8.019, 6.171, 21.953], [6.662, 9.724, 18.048], [5.485, 2.683, 21.764], [6.901, 0.925, 22.245], [2.764, 9.675, 21.952], [0.103, 9.722, 19.673], [5.527, 0.926, 23.712], [5.481, 9.579, 19.681], [2.654, 8.238, 18.621], [8.338, 7.917, 23.773], [6.764, 8.007, 20.1], [8.014, 2.676, 21.959], [3.088, 7.928, 23.77], [3.756, 10.068, 18.792], [4.235, 2.676, 23.35], [4.419, 4.644, 19.194], [1.649, 0.924, 22.246], [5.519, 8.797, 15.017], [3.088, 0.923, 23.771], [5.043, 6.399, 16.594], [0.237, 9.676, 21.76], [5.529, 7.925, 23.716], [3.467, 4.739, 14.225], [5.642, 6.146, 19.701], [3.087, 4.428, 23.78], [4.236, 6.175, 23.349], [0.201, 2.709, 19.596], [5.487, 9.67, 21.757], [6.806, 2.369, 18.023], [5.229, 5.421, 14.05], [8.03, 7.0, 16.303], [0.244, 6.17, 21.766], [6.734, 4.308, 20.112], [0.278, 0.92, 23.719], [8.011, 9.672, 21.963], [7.771, 4.28, 17.76], [3.454, 7.814, 11.997], [1.36, 2.612, 17.847], [7.135, 4.551, 15.774], [3.038, 0.642, 16.003], [6.213, 9.868, 13.531], [3.897, 9.486, 15.348], [2.887, 1.143, 13.968], [10.391, 8.46, 14.612], [2.519, 0.969, 11.923], [8.968, 1.541, 16.045], [0.7, 1.683, 11.868], [2.529, 9.372, 14.125], [3.338, 8.243, 16.651], [6.157, 6.032, 11.616], [1.34, 3.382, 11.469], [8.692, 8.202, 15.053], [3.217, 4.656, 16.26], [9.364, 8.309, 19.209], [6.432, 6.043, 15.34], [9.911, 0.242, 14.686], [1.272, 9.72, 17.992], [7.1, 6.18, 18.398]]}, "structure_after_r2SCAN": {"cell_angstrom": [10.5, 10.5, 29.0], "elements": "Si O Si O O Si Si O Si O O O O Si O Si O O O O Si O Si O O Si Si Si O O O O Si O O Si O O O Si O O O Si O Si O O O O O O O Si Si O O O O O O O Si Si Si O Si O O Si O O Hf Hf Hf Hf Hf O O O Hf Hf O Hf Hf O O O O O O Hf O O O O O O Hf Hf O Hf O O O O O O Hf O O O Hf O Hf O Hf Hf O O O O O Hf O Hf O O O O O Hf Hf O Hf Hf O O O O O O O O Yb O O O O Ti Ti Ti O O O Ti O O O O Ti O O Ti Yb O O", "tags": "11110010100100000000010111100001010100101010001010110011000111111111001122212222211122112112121211111212111212122212112122121212122112212111212211111111111111111111111", "positions_angstrom": [[7.021, 4.778, 8.984], [9.835, 0.358, 12.446], [8.454, 0.974, 11.846], [7.658, 6.896, 13.935], [0.617, 8.298, 5.711], [5.634, 7.336, 8.392], [5.574, 4.552, 11.316], [6.863, 6.361, 8.841], [7.707, 6.482, 12.362], [8.092, 10.269, 7.788], [0.619, 5.64, 5.847], [5.013, 7.817, 9.806], [3.835, 1.949, 5.221], [0.667, 4.243, 6.677], [4.625, 6.351, 7.566], [8.202, 0.136, 6.193], [4.425, 3.103, 7.462], [7.179, 9.641, 5.381], [0.771, 4.534, 8.276], [8.822, 2.155, 8.422], [4.677, 1.736, 8.301], [5.614, 4.325, 9.698], [8.435, 2.931, 7.055], [0.557, 1.011, 10.133], [6.625, 3.456, 11.91], [2.395, 4.706, 11.505], [3.368, 0.387, 10.527], [1.352, 7.004, 6.307], [7.817, 1.752, 6.07], [5.42, 7.312, 5.22], [9.778, 3.491, 6.355], [2.373, 9.819, 9.807], [3.579, 0.453, 5.864], [8.641, 5.111, 12.443], [2.006, 3.444, 6.244], [4.823, 8.481, 11.287], [9.753, 10.49, 5.713], [1.272, 7.04, 7.941], [6.134, 8.56, 12.282], [5.799, 8.831, 5.786], [4.668, 10.071, 10.937], [2.869, 7.014, 5.758], [7.186, 0.852, 12.793], [7.788, 0.97, 8.836], [6.238, 1.427, 8.625], [0.658, 9.84, 6.209], [8.201, 4.35, 10.007], [2.009, 0.063, 5.654], [10.264, 6.375, 9.944], [0.725, 9.852, 7.818], [8.054, 0.525, 10.349], [10.221, 9.014, 9.999], [3.978, 0.544, 7.442], [3.627, 3.347, 6.067], [10.051, 7.682, 10.891], [4.025, 4.378, 11.796], [5.976, 8.555, 7.379], [4.214, 4.76, 5.468], [7.401, 4.099, 7.578], [0.701, 7.725, 11.995], [8.552, 7.561, 11.5], [3.817, 1.7, 9.685], [3.772, 6.409, 16.475], [1.037, 5.902, 9.089], [8.178, 3.861, 11.55], [2.164, 5.487, 12.926], [0.806, 10.051, 9.414], [4.862, 7.662, 19.592], [4.566, 9.791, 5.303], [4.319, 6.324, 5.963], [9.085, 2.536, 11.77], [2.242, 5.58, 10.153], [7.398, 4.363, 22.305], [9.986, 2.61, 23.403], [4.735, 9.612, 23.396], [3.206, 4.109, 18.367], [9.988, 9.61, 23.401], [8.839, 0.864, 23.829], [5.989, 6.111, 21.82], [3.268, 6.112, 22.016], [2.152, 4.363, 22.307], [8.332, 7.973, 18.072], [2.126, 4.092, 20.06], [8.58, 0.705, 17.643], [9.985, 6.109, 23.403], [6.03, 4.366, 23.78], [1.964, 8.121, 20.209], [9.965, 0.822, 19.089], [0.779, 7.865, 23.769], [4.34, 2.282, 18.662], [4.698, 0.165, 13.768], [2.152, 7.863, 22.3], [1.149, 1.399, 13.778], [8.838, 4.363, 23.831], [8.272, 9.519, 14.17], [0.778, 4.358, 23.777], [3.499, 2.711, 14.095], [9.189, 9.289, 16.599], [2.036, 7.638, 13.403], [2.98, 0.864, 18.095], [1.943, 0.874, 20.108], [7.401, 7.858, 22.301], [2.981, 6.237, 17.966], [3.265, 2.615, 22.02], [6.799, 0.841, 20.235], [3.059, 6.571, 14.962], [10.02, 3.799, 18.762], [0.74, 2.605, 21.821], [6.062, 2.658, 19.666], [8.52, 6.109, 22.009], [7.197, 9.671, 18.144], [5.986, 2.621, 21.82], [7.402, 0.863, 22.302], [3.265, 9.614, 22.008], [0.608, 9.647, 19.732], [6.028, 0.864, 23.768], [5.999, 9.515, 19.756], [3.167, 8.182, 18.683], [8.839, 7.856, 23.829], [7.274, 7.948, 20.165], [8.514, 2.615, 22.015], [3.588, 7.867, 23.826], [4.285, 9.996, 18.852], [4.736, 2.614, 23.406], [4.94, 4.582, 19.244], [2.149, 0.863, 22.302], [5.864, 9.079, 15.234], [3.588, 0.861, 23.827], [5.416, 6.338, 16.591], [0.737, 9.614, 21.816], [6.029, 7.863, 23.772], [3.663, 4.661, 14.244], [6.125, 6.091, 19.776], [3.588, 4.366, 23.837], [4.737, 6.113, 23.405], [0.707, 2.645, 19.66], [5.988, 9.609, 21.813], [7.353, 2.302, 18.136], [5.497, 5.15, 14.13], [8.352, 6.854, 16.325], [0.744, 6.108, 21.822], [7.241, 4.25, 20.167], [0.779, 0.858, 23.775], [8.511, 9.61, 22.019], [8.271, 4.238, 17.874], [3.583, 7.874, 12.125], [1.873, 2.554, 17.949], [7.501, 4.336, 15.903], [3.465, 0.604, 16.135], [6.445, 9.818, 13.586], [4.099, 9.519, 15.411], [3.038, 1.042, 13.848], [10.68, 8.166, 14.552], [2.621, 0.929, 11.892], [9.372, 1.397, 16.067], [0.79, 1.683, 11.859], [2.56, 9.415, 14.278], [3.684, 8.168, 16.67], [6.288, 5.996, 11.668], [1.456, 3.391, 11.524], [8.954, 8.042, 15.047], [3.548, 4.606, 16.298], [9.872, 8.279, 19.143], [6.74, 5.79, 15.379], [10.177, 0.078, 14.667], [1.789, 9.67, 18.086], [7.562, 6.132, 18.466]]}, "run_times": ["melt and quench of 2 cells with the learned potential PET-MAD, 64 runs (167 atoms): 2,597 to 5,814 s each on 4 vCPUs (AMD EPYC, Intel Xeon).", "r²SCAN relaxation in VASP, 128 runs (167 atoms): 1,083 to 16,173 s each on 16 vCPUs (AMD EPYC, Intel Xeon).", "HSE06 single point in VASP, 4 runs (167 atoms): 1,856 to 2,210 s each on 16 vCPUs (AMD EPYC, Intel Xeon)."]}